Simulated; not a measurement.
{"formula": "KRu4O8", "space_group": "I4/m", "property": "altermagnetism and spin splitting", "method": {"name": "r²SCAN", "program": "The DFT code and BoltzTraP2 26.3.1", "known_error": "Its classing of a given order agreed with a second analysis for all 137 antiferromagnets in our tests, and r²SCAN overstated the largest splitting by 40% in the one metal that we set against photoemission (Yang et al., arXiv:2405.12575)."}, "notes": ["These values belong to the calculated collinear order, which may well not be the real one, and another order would have others.", "A mean splitting is over a k-mesh with points where symmetry allows no splitting, which in our tests made it typically 5% too low, and can hide most of a small one.", "The remaining notes are on the crystal's structure and ground state.", "Without a U, r²SCAN can turn an insulating oxide or halide with moments into a metal.", "r²SCAN can give a metal moments that are too large, or that the real one lacks, and can choose the wrong order."], "caution": "The crystal's structure or ground state is in some doubt; see the notes after the results.", "structure": {"cell": {"a": 9.868, "c": 3.157}, "sites": [["K", "2a", 0, 0, 0], ["Ru", "8h", 0.1479, 0.331, 0], ["O", "8h", 0.0457, 0.6593, 0], ["O", "8h", 0.3017, 0.6497, 0]], "relaxed_in": "r²SCAN", "starting_structure": "a measured one from the Crystallography Open Database"}, "values": {"is_altermagnet": true, "largest_spin_moment_within_a_sphere_μB": 0.8, "wave_type": "d", "mean_splitting_in_the_top_1_eV_of_filled_states_eV": 0.044, "mean_splitting_in_the_bottom_1_eV_of_empty_states_eV": 0.042, "largest_splitting_in_those_filled_states_eV": 0.204, "largest_spin_polarisation_of_a_current_percent": 36, "is_clearly_below_other_sorts_of_order": null, "best_other_order_less_best_altermagnet_meV_per_magnetic_atom": 7.0}, "ground_state": {"method": "r²SCAN", "program": "dft", "energy_above_hull_meV_per_atom": 0, "magnetic_order": "antiferromagnetic"}, "notes_on_the_results": {"notes": ["In the calculated order, spins are parallel out to 3.16 Å, and opposed in all of the Ru–Ru pairs at 3.51 Å and in none at 4.43 Å. The real crystal's pattern can be another.", "It is an altermagnet, of d-wave type. No translation or inversion takes one spin's atoms to the other's, but a fourfold rotation does. So the two spins' bands are split, with a sign that changes across two surfaces through Γ. Of the orders that were searched, the best that isn't an altermagnet lies 13 meV per Ru higher. An order that alternates from cell to cell is no altermagnet. For each of the 3 distinct ways to double the cell, the one that is most like this order was also run, with no atom moved from this order's own relaxed structure. The lowest of those, which alternates across the (110) planes, lies 7 meV per Ru higher. The energy that is given for the best other order counts the lowest of the doubled cells too.", "The splittings leave out spin–orbit coupling, and are between each band and the same band of the other spin at its k-point. The largest splitting found in the top 1 eV of the filled states is 0.20 eV, between −1.05 and −0.84 eV from the Fermi level, at a point near k = (0.25, 0.62, 0.12). Bands are paired in order of energy, which understates a splitting where they cross. By BoltzTraP2, at 300 K and with one relaxation time for both spins, a current is polarised by up to 36%, one way along [1 1 0] and the other way along [1 −1 0]. Here k is in the reciprocal axes of the conventional cell.", "The remaining notes are on the crystal's structure and ground state.", "A non-collinear magnetic order, of which none was calculated, is likely to be lower.", "The ground state leaves out spin–orbit coupling, which is strong on Ru, and can change or remove the moments, and with them the order and any gap."]}, "run_times": {"this_property": ["BoltzTraP2, band interpolation and Boltzmann transport for one spin (13 atoms, 5 bands, 414 irreducible k-points): 3 s on 16 vCPUs (AMD EPYC).", "r²SCAN single point, 5 runs (spin-polarised): from 16 s (13 atoms, 320 k-points) to 54 s (26 atoms, 160 k-points) on 16 vCPUs (AMD EPYC), summing to 2.5 min.", "Together these used 41 vCPU-minutes."]}}